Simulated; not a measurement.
{"formula": "GaSbO3", "space_group": "R-3", "property": "band gap under pressure", "method": {"name": "r²SCAN+rVV10, from cells of slightly less and more volume with the shape and atoms relaxed, at 0 K", "program": "dft", "known_error": "In our tests of r²SCAN on nine mostly stiff crystals without moments, the gap's dE/d ln V was on average 1.0 eV from the measured one and its dE/dP 7 meV per GPa, though a soft crystal's error per GPa can be many times that."}, "notes": ["Its molecules, chains or layers are only weakly bound to one another, so the modulus, and any slope per GPa, is rough.", "The slopes leave out spin–orbit coupling, which can change them.", "The remaining notes are on the crystal's structure and ground state.", "The gap in r²SCAN+rVV10 is typically 20 to 30% too narrow, by our tests."], "values": {"gap_slope_with_pressure_meV_per_GPa": -112, "gap_slope_with_log_volume_eV": 2.74, "least_direct_gap_slope_with_log_volume_eV": 2.75, "hydrostatic_bulk_modulus_GPa": 24.4}, "structure": {"cell": {"a": 5.007, "c": 20.246}, "sites": [["Ga", "6c", 0, 0, 0.1667], ["Sb", "6c", 0, 0, 0.3995], ["O", "18f", 0.0004, 0.3464, 0.5537]], "relaxed_in": "r²SCAN+rVV10", "starting_structure": "a calculated one from the Open Quantum Materials Database"}, "ground_state": {"method": "r²SCAN+rVV10", "program": "dft", "energy_above_hull_meV_per_atom": 23, "band_gap_eV": 3.28, "band_gap_with_spin_orbit_eV": 3.28, "magnetic_order": "none"}, "notes_on_the_results": {"notes": ["With 2% less and more volume (steps of 0.02 in ln V), and the shape and atoms relaxed, the pressure changes by +0.56 and −0.42 GPa, which is a bulk modulus of 24.4 GPa. Each 1% of volume changes a by 0.04% and c by 0.91%.", "The r²SCAN+rVV10 gap changes by −51 meV when squeezed and by +59 meV when stretched, so dE/d ln V is 2.74 eV and dE/dP is −112.3 meV per GPa.", "The least direct gap changes by −55 meV when squeezed and by +55 meV when stretched, so its dE/d ln V is 2.75 eV and its dE/dP is −112.7 meV per GPa."]}, "run_times": {"this_property": ["r²SCAN+rVV10 relaxation in a fixed cell, 5 runs (10 atoms, 320 k-points): from 7 s (1 step) to 11 s (4 steps) on 16 vCPUs (AMD EPYC), summing to 46 s.", "r²SCAN+rVV10 single point with band energies, 3 runs (10 atoms, 81 k-points, bands at 53 k-points): 8 s each on 4 vCPUs (AMD EPYC), summing to 24 s.", "Together these used 14 vCPU-minutes."]}}